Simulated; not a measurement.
{"formula": "TaNi3Pd2", "space_group": "Cmmm", "property": "orbital make-up of the electronic states", "method": {"name": "r²SCAN, with Löwdin's projections of the states", "program": "our DFT code", "known_error": "In our tests on 61 crystals, our DFT code and VASP agreed within 0.05 eV on a centre and 1 point on a share nine times in ten, but another choice of orbitals often changes a share by 10 to 60% of itself, and typically moves a centre by 0.1 eV, or by 0.3 for an early metal's d and 0.7 for a metal's p."}, "notes": ["Our DFT code projects the states on free atoms' orbitals, made orthogonal by Löwdin's method, and our own script averages over energy, so counts and shares are approximate.", "A shell's centre is the mean energy of the middle 80% of its filled states, over all its element's atoms, and its marks are the means around their 10% and 90% points. Its count includes its share of the bonds, so a formally empty shell has one too.", "Energies are from the Fermi level, and states are counted down to −12 eV, or −17 for Ta 5d. A shell may have gaps between its marks, so its centre is a mean and needn't be a level. Weight in a distant band can pull a mark far out, and the centre too.", "Densities of states are of both spins, and are converged to about 5%, except beside narrow peaks and in dips. Those at the Fermi level are averaged over about 0.1 eV, so beside a steep edge they take in its tail.", "The rest of the states lies in shells that aren't named, such as most elements' outer s, or in no orbital, as between the atoms. Most metals' empty p shells aren't projected on, so their neighbours' counts and shares take in part of that weight.", "These states are calculated without spin–orbit coupling, which would split Ta 5d."], "structure": {"cell": {"a": 3.798, "b": 11.266, "c": 3.652}, "sites": [["Ta", "2a", 0, 0, 0], ["Ni", "2c", 0.5, 0, 0.5], ["Ni", "4j", 0, 0.1631, 0.5], ["Pd", "4i", 0, 0.3369, 0]], "relaxed_in": "r²SCAN", "starting_structure": "a calculated one from the Alexandria database"}, "values": {"filled_shells": {"Ta 5d": {"electrons_per_atom": 3.9, "centre_eV": -3.53, "lower_mark_eV": -5.6, "upper_mark_eV": -1.2}, "Ni 3d": {"electrons_per_atom": 8.8, "centre_eV": -1.8, "lower_mark_eV": -3.8, "upper_mark_eV": -0.6}, "Pd 4d": {"electrons_per_atom": 9.2, "centre_eV": -3.7, "lower_mark_eV": -5.4, "upper_mark_eV": -1.2}}, "states_at_the_fermi_level_per_eV_per_atom": 0.52, "mean_states_per_eV_per_atom_in_ranges_from_the_fermi_level": {"−1.5 to 0 eV": 1.62, "−0.3 to 0 eV": 0.71, "0 to 0.3 eV": 0.54, "0 to 1.5 eV": 0.63}, "shares_at_the_fermi_level_percent": {"Ni 3d": 48, "Pd 4d": 18, "Ta 5d": 15, "the rest": 19}, "states_at_the_fermi_level_per_eV_per_atom_of_its_element": {"Ta 5d": 0.46, "Ni 3d": 0.5, "Pd 4d": 0.29}}, "ground_state": {"method": "r²SCAN", "program": "our DFT code", "energy_above_hull_meV_per_atom": 95, "magnetic_order": "none"}, "notes_on_the_results": {"notes": ["Within 1.5 eV of the Fermi level the density of states, per eV and atom and averaged over about 0.1 eV, is highest (2.70) at −1.15 eV. It stays above half of that from −2.78 to −0.78 eV, which reaches beyond those 1.5 eV. Within 1.5 eV of the Fermi level it is lowest (0.33) at +0.55 eV."]}, "run_times": {"this_property": ["Our DFT code, r²SCAN single point with density of states (6 atoms, 10×10×10 k-mesh, 18×18×18 k-mesh for the density of states): 46 s on 16 vCPUs (Intel Xeon)."]}}